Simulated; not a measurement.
{"formula": "Ba4Zn", "space_group": "I4/mmm", "property": "plasma frequency and Fermi velocity", "method": {"name": "r²SCAN", "program": "The DFT code and BoltzTraP2 26.3.1", "known_error": "In our tests on 28 metals, its plasma frequencies missed the measured ones by 13% in the median and were mostly too high, most of all in the magnets Fe and FeSn, at 1.7 and 2.6 times the measured."}, "notes": ["BoltzTraP2 interpolated the bands from 1006 irreducible k-points. The sums over the Fermi surface are at 300 K, without spin–orbit coupling, averaged over magnetic domains. The plasma frequency is Drude's, unscreened. All electrons are taken to have one mean free path λ, which isn't calculated. Correlations that make electrons heavier are left out.", "These are the figures of the magnetic order that is given, and can change much with that order.", "The remaining notes are on the crystal's structure and ground state.", "r²SCAN can give a metal moments that are too large, or that the real one lacks, and can choose the wrong order."], "caution": "The crystal's structure or ground state is in some doubt; see the notes after the results.", "structure": {"cell": {"a": 4.232, "c": 29.337}, "sites": [["Ba", "4e", 0, 0, 0.1901], ["Ba", "4e", 0, 0, 0.4352], ["Zn", "2a", 0, 0, 0]], "relaxed_in": "r²SCAN", "starting_structure": "a calculated one from the Alexandria database"}, "values": {"plasma_frequency_eV": 1.7, "rms_fermi_velocity_1e5_m_per_s": 2.44, "resistivity_times_mean_free_path_1e-16_ohm_m2": 45.4, "lowest_plasma_frequency_eV": 1.3, "highest_plasma_frequency_eV": 1.87, "resistivity_times_mean_free_path_along_best_axis_1e-16_ohm_m2": 38.9, "resistivity_times_mean_free_path_along_worst_axis_1e-16_ohm_m2": 68.0}, "ground_state": {"method": "r²SCAN", "program": "dft", "energy_above_hull_meV_per_atom": 7, "magnetic_order": "antiferromagnetic"}, "notes_on_the_results": {"notes": ["The plasma frequency is 1.87 eV in the ab plane and 1.30 along c, with a root mean square of 1.70. On their own k-mesh, these sums have 0.98 states per eV and atom at the Fermi level.", "The resistivity times λ is 38.9 × 10⁻¹⁶ Ω m² in the ab plane and 68.0 along c, with a harmonic mean of 45.4.", "The remaining notes are on the crystal's structure and ground state.", "In its magnetic order, a distortion strains the crystal by up to 0.7% and shifts atoms by up to 0.04 Å, which is averaged out in the structure that is given."]}, "run_times": {"this_property": ["r²SCAN single point with band energies, 7 runs (10 atoms, 196 k-points, spin-polarised): from 55 s (bands at 59 k-points) to 2.2 min (bands at 1,006 k-points) on 16 vCPUs (AMD EPYC), summing to 11 min.", "BoltzTraP2, band interpolation and Boltzmann transport, 4 runs (10 atoms, 18 bands): from 4 s (59 irreducible k-points) to 6 s (1,006 irreducible k-points) on 4 vCPUs (AMD EPYC), summing to 18 s.", "Together these used 2.9 vCPU-hours."]}}